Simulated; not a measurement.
{"formula": "C19H13BrOS", "space_group": "P-1", "property": "effective masses", "method": {"name": "r²SCAN+rVV10 without spin–orbit coupling or phonons, as the bare bands' conductivity masses, averaged over each edge's carriers at 300 K", "program": "The DFT code and BoltzTraP2 26.3.1"}, "notes": ["A carrier's mass is the harmonic mean over directions.", "The distance to the next band is the least at one k-point, among the states within 0.1 eV of the edge.", "A density-of-states mass gives the effective density of states at 300 K, and can lie under the conductivity mass where a band isn't parabolic.", "Coordinates of k are in the reciprocal axes of the conventional cell.", "The remaining notes are on the crystal's structure and ground state.", "In a crystal of molecules, the gap in r²SCAN+rVV10 was typically 35 to 45% narrower than by G₀W₀ in our tests."], "values": {"electron_mass_mₑ": 4.9, "electron_masses_by_direction_mₑ": {"at 6° from [1−10]": 2.5, "at 12° from c": 8.4, "at 24° from [111]": 11}, "electron_density_of_states_mass_mₑ": 4.4, "effective_density_of_conduction_states_at_300_K_per_cm3": 2.3e+20, "conduction_bottom_at": "zone-boundary point k = (0, 0.5, −0.5)", "distance_to_the_next_conduction_band_eV": 0.01, "hole_mass_mₑ": 12, "hole_masses_by_direction_mₑ": {"at 16° from [10−1]": 8.0, "at 19° from the normal to the bc plane": 15, "at 19° from b": 18}, "hole_density_of_states_mass_mₑ": 6.3, "effective_density_of_valence_states_at_300_K_per_cm3": 4e+20, "valence_top_at": "zone-boundary point k = (0.5, 0, −0.5)", "distance_to_the_next_valence_band_eV": 0.09}, "structure": {"cell": {"a": 9.266, "b": 9.37, "c": 9.723, "alpha": 94.25, "beta": 115.6, "gamma": 106.03}, "sites": [["C", "2i", 0.01, 0.3889, 0.1343], ["C", "2i", 0.0724, 0.9053, 0.8151], ["C", "2i", 0.0788, 0.1563, 0.1745], ["C", "2i", 0.1192, 0.3061, 0.1452], ["C", "2i", 0.1323, 0.8905, 0.4677], ["C", "2i", 0.1374, 0.6747, 0.8572], ["C", "2i", 0.1796, 0.8233, 0.8331], ["C", "2i", 0.1966, 0.0798, 0.1916], ["C", "2i", 0.2159, 0.9398, 0.2341], ["C", "2i", 0.2664, 0.371, 0.1274], ["C", "2i", 0.3357, 0.149, 0.1692], ["C", "2i", 0.3405, 0.3498, 0.6253], ["C", "2i", 0.3502, 0.2856, 0.7519], ["C", "2i", 0.3623, 0.9342, 0.2338], ["C", "2i", 0.3747, 0.293, 0.1364], ["C", "2i", 0.4285, 0.3251, 0.5462], ["C", "2i", 0.4506, 0.1946, 0.7998], ["C", "2i", 0.4579, 0.8311, 0.2769], ["C", "2i", 0.4703, 0.7643, 0.4038], ["H", "2i", 0.0467, 0.5054, 0.1221], ["H", "2i", 0.0394, 0.8205, 0.4975], ["H", "2i", 0.1048, 0.0196, 0.7956], ["H", "2i", 0.1238, 1.0044, 0.4683], ["H", "2i", 0.2193, 0.6089, 0.8657], ["H", "2i", 0.2595, 0.8978, 0.5533], ["H", "2i", 0.2958, 0.8726, 0.8258], ["H", "2i", 0.2917, 0.4851, 0.106], ["H", "2i", 0.2796, 0.3045, 0.8117], ["H", "2i", 0.4032, 0.7851, 0.4665], ["H", "2i", 0.4163, 0.3729, 0.4454], ["H", "2i", 0.4583, 0.143, 0.8979], ["H", "2i", 0.4872, 0.3413, 0.123], ["O", "2i", 0.4347, 0.0601, 0.1909], ["S", "2i", 0.0805, 0.7979, 0.2738], ["Br", "2i", 0.2043, 0.4748, 0.5572]], "relaxed_in": "r²SCAN+rVV10", "starting_structure": "a measured one from the Crystallography Open Database"}, "ground_state": {"method": "r²SCAN+rVV10", "program": "dft", "energy_above_hull_meV_per_atom": 191, "magnetic_order": "none"}, "notes_on_the_results": {"on_the_method": {"known_error": "We have no test on crystals of molecules or on bands as narrow as its electrons' and holes', whose masses depend strongly on the functional, and whose real carriers often hop as small polarons."}}, "run_times": {"this_property": ["r²SCAN+rVV10 single point with band energies, 4 runs (70 atoms, 18 k-points): from 28 s (bands at 50 k-points) to 2.0 min (bands at 320 k-points) on 16 vCPUs (Intel Xeon), summing to 5.3 min.", "BoltzTraP2, band interpolation and Boltzmann transport (70 atoms, 6 bands, 298 irreducible k-points): 2 s on 4 vCPUs (AMD EPYC).", "Together these used 85 vCPU-minutes."]}}